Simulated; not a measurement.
{"formula": "CsMgPO4", "space_group": "Pnma", "property": "effective masses", "method": {"name": "r²SCAN without spin–orbit coupling or phonons, as the bare bands' conductivity masses, averaged over each edge's carriers at 300 K", "program": "The DFT code and BoltzTraP2 26.3.1", "known_error": "We have no test on bands as narrow as its holes', whose masses depend strongly on the functional, and whose real carriers often hop as small polarons, while in our tests the electrons' masses of 12 semiconductors were 8% off HSE06's."}, "notes": ["A carrier's mass is the harmonic mean over directions.", "The distance to the next band is the least at one k-point, among the states within 0.1 eV of the edge.", "The remaining notes are on the crystal's structure and ground state.", "The gap in r²SCAN is typically 20 to 30% too narrow, by our tests."], "structure": {"cell": {"a": 8.836, "b": 5.553, "c": 9.781}, "sites": [["Cs", "4c", 0.0005, 0.25, 0.2045], ["Mg", "4c", 0.1805, 0.25, 0.5816], ["P", "4c", 0.2923, 0.25, 0.918], ["O", "4c", 0.2366, 0.25, 0.7697], ["O", "4c", 0.4652, 0.25, 0.9213], ["O", "8d", 0.2306, 0.0247, 0.9915]], "relaxed_in": "r²SCAN", "starting_structure": "a measured one from the Crystallography Open Database"}, "values": {"electron_mass_mₑ": 0.47, "electron_masses_by_direction_mₑ": {"along a": 0.45, "along c": 0.47, "along b": 0.48}, "electron_density_of_states_mass_mₑ": 0.46, "effective_density_of_conduction_states_at_300_K_per_cm3": 7.8e+18, "conduction_bottom_at": "Γ", "distance_to_the_next_conduction_band_eV": 1.06, "hole_mass_mₑ": 3.0, "hole_masses_by_direction_mₑ": {"along c": 2.1, "along b": 2.1, "along a": 25}, "hole_density_of_states_mass_mₑ": 6.4, "effective_density_of_valence_states_at_300_K_per_cm3": 4e+20, "valence_top_at": "Γ", "distance_to_the_next_valence_band_eV": 0.0}, "ground_state": {"method": "r²SCAN", "program": "dft", "energy_above_hull_meV_per_atom": 0, "magnetic_order": "none"}, "run_times": {"this_property": ["r²SCAN single point with band energies, 5 runs (28 atoms, 24 k-points): from 8 s (bands at 30 k-points) to 38 s (bands at 320 k-points) on 16 vCPUs (AMD EPYC), summing to 2.1 min.", "r²SCAN single point with band energies, 2 runs (28 atoms, 24 k-points): 16 s (bands at 4 k-points) and 16 s (bands at 1 k-point) on 4 vCPUs (AMD EPYC).", "BoltzTraP2, band interpolation and Boltzmann transport (28 atoms, 13 bands, 396 irreducible k-points): 12 s on 4 vCPUs (AMD EPYC).", "Together these used 36 vCPU-minutes."]}}